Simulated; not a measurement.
{"formula": "BaLa7Mn8O24", "space_group": "Pm-3m", "property": "orbital make-up of the electronic states", "method": {"name": "r²SCAN+U (U = 1.7 eV on Mn), with Löwdin's projections of the states", "program": "our DFT code", "known_error": "In our tests on eleven compounds of Cr to Ni, VASP's U, which acts on other orbitals than our DFT code's, gave the d states 1 to 9 points more of the valence edge, in one made the lowest empty state another band's, and moved the d states' centre up by up to 0.4 eV and the anion's p down by up to 0.6 in the five where those were compared, while another choice of orbitals often changes a share by 10 to 60% of itself."}, "notes": ["Our DFT code projects the states on free atoms' orbitals, made orthogonal by Löwdin's method, and our own script averages over energy, so counts and shares are approximate.", "A shell's centre is the mean energy of the middle 80% of its filled states, over all its element's atoms, and its marks are the means around their 10% and 90% points. Its count includes its share of the bonds, so a formally empty shell has one too.", "What a shell has below the lowest energy that is counted, as in the 2s bands of N, O and F, is left out, so its count can be short.", "Energies are from the Fermi level, and states are counted down to −12 eV, or −17 for Ba 5p. A shell may have gaps between its marks, so its centre is a mean and needn't be a level. Weight in a distant band can pull a mark far out, and the centre too.", "The U lowers the filled states of the shell that it acts on and raises the empty ones, so these figures depend on its size.", "Densities of states are of both spins, and are converged to about 5%, except beside narrow peaks and in dips. Those at the Fermi level are averaged over about 0.1 eV, so beside a steep edge they take in its tail.", "The rest of the states lies in shells that aren't named, such as most elements' outer s, or in no orbital, as between the atoms. Most metals' empty p shells aren't projected on, so their neighbours' counts and shares take in part of that weight.", "The empty d shell of Ba is projected on for the shares, and not for the counts.", "The d shells of Ba and La are wide enough to take in part of the neighbours' states, so their weight in the filled states and at the Fermi level can be too high.", "The f shell of La is empty in the free atom, so its count is mixed in from other states, and its weight in the filled states and at the Fermi level depends much on the projection.", "These states are calculated without spin–orbit coupling, which would split Ba 5p.", "The remaining notes are on the crystal's structure and ground state.", "r²SCAN+U can choose the wrong magnetic order, or give one to a crystal that really has none."], "caution": "The crystal's structure or ground state is in some doubt; see the notes after the results.", "structure": {"cell": {"a": 7.814}, "sites": [["Ba", "1a", 0, 0, 0], ["La", "1b", 0.5, 0.5, 0.5], ["La", "3c", 0, 0.5, 0.5], ["La", "3d", 0.5, 0, 0], ["Mn", "8g", 0.2509, 0.2509, 0.2509], ["O", "12i", 0, 0.2584, 0.2584], ["O", "12j", 0.5, 0.2521, 0.2521]], "relaxed_in": "r²SCAN+U (U = 1.7 eV on Mn)", "starting_structure": "a calculated one from the Open Quantum Materials Database"}, "values": {"filled_shells": {"Ba 5p": {"electrons_per_atom": 5.9, "centre_eV": -12.59, "lower_mark_eV": -12.6, "upper_mark_eV": -10.9}, "La 5d": {"electrons_per_atom": 1.1, "centre_eV": -4.73, "lower_mark_eV": -6.6, "upper_mark_eV": -2.8}, "La 4f": {"electrons_per_atom": 0.2, "centre_eV": -3.74, "lower_mark_eV": -6.1, "upper_mark_eV": -2.5}, "Mn 3d": {"electrons_per_atom": 4.9, "centre_eV": -4.69, "lower_mark_eV": -6.9, "upper_mark_eV": -1.7}, "O 2p": {"electrons_per_atom": 5.0, "centre_eV": -4.44, "lower_mark_eV": -6.7, "upper_mark_eV": -2.6}}, "states_at_the_fermi_level_per_eV_per_atom": 0.074, "mean_states_per_eV_per_atom_in_ranges_from_the_fermi_level": {"−1.5 to 0 eV": 0.096, "−0.3 to 0 eV": 0.086, "0 to 0.3 eV": 0.083, "0 to 1.5 eV": 0.092}, "shares_at_the_fermi_level_percent": {"Mn 3d": 52, "O 2p": 39, "La 5d": 1, "the rest": 7}, "states_at_the_fermi_level_per_eV_per_atom_of_its_element": {"Ba 5d": 0.002, "La 5d": 0.002, "La 4f": 0.002, "Mn 3d": 0.2, "O 2p": 0.049}}, "ground_state": {"method": "r²SCAN+U", "program": "our DFT code", "energy_above_hull_meV_per_atom": 21, "magnetic_order": "ferromagnetic", "kind_of_order_is_decided_in_this_method": false}, "notes_on_the_results": {"notes": ["Within 1.5 eV of the Fermi level the density of states, per eV and atom and averaged over about 0.1 eV, is highest (0.14) at the upper end of that range. Within 1.5 eV of the Fermi level it is lowest (0.072) at −0.35 eV.", "The remaining notes are on the crystal's structure and ground state.", "The search of magnetic orders also led to another form, with space group P4/mmm and 11.99 Å³ per atom, which is 5 meV per atom lower, and which the energy above the hull doesn't count.", "The Mn ions lie on a symmetry axis and, by a rough count from the net moment, may have their d level partly filled, and no run started from a Jahn–Teller distortion that alternates from ion to ion. So r²SCAN+U could have missed a gap that needs such a distortion, or an order of the orbitals or charges.", "The electrons with a U may settle in several states, and this is the lowest that a search found in this cell.", "The crystal comes out as a metal with its U, which suits insulators: a U favours moments, and an order of charges or orbitals that would open a gap can be missed."]}, "run_times": {"this_property": ["Our DFT code, r²SCAN+U single point with density of states, 2 runs (40 atoms, 5×5×5 k-mesh, 9×9×9 k-mesh for the density of states, spin-polarised): 2.0 to 3.2 min each on 16 vCPUs (Intel Xeon).", "Of these, the runs added for the analysis of the shells (methods run: r²SCAN+U) used 51 vCPU-minutes.", "Of these, the runs added for the analysis of the Fermi level (methods run: r²SCAN+U) used 33 vCPU-minutes.", "A calculation may also rest on runs that weren't added for it."]}}